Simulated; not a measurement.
{"formula": "RbMnI2Cl", "space_group": "P4/mmm", "property": "magnetic ground state among collinear orders", "method": {"name": "r²SCAN+U+rVV10 (U = 1.7 eV on Mn)", "program": "dft", "known_error": "On oxides and halides with a U in our tests, it told rightly whether a magnet has a net moment or is an antiferromagnet in 158 of 184, missed measured ordered moments by 0.3 μB on average, and gave an order to 10 of 11 that really have none. Its competing phases and elements may have used any of our builds. Put on one zero, their energies agreed within 0.13 meV per atom in nine of ten, but about one magnetic run in fifty ended in another state."}, "notes": ["The moments are spins alone, and a site's is that within a sphere whose radius is about 0.4 of its atom's shortest bond.", "The values with spin–orbit coupling rest on a further run, with no atom moved and the spins started along c. All the others leave it out.", "In our tests on five chlorides and bromides, the gap in r²SCAN with a U was up to 1.5 eV too narrow.", "With spin–orbit coupling a gap in r²SCAN+U+rVV10 is usually too narrow, so it needn't be nearer the real one than the gap without."], "caution": "Some of these results are doubtful; see the notes after them.", "values": {"magnetic_order": "antiferromagnetic", "kind_of_order_is_decided_in_this_method": true, "net_moment_μB_per_formula_unit": 0.0, "site_moments_μB": {"Mn": [4.4, -4.4]}, "with_spin_orbit": {"sizes_of_spin_moments_μB": {"Mn": 4.4}}, "without_it_on_the_same_k_points": {"sizes_of_spin_moments_μB": {"Mn": 4.4}}, "list_of_orders": [{"order": "the ground state's order (spins opposed in all of the Mn–Mn pairs at 4.93 Å and all at 5.87 Å)", "energy_meV_per_magnetic_atom": -33}, {"order": "spins opposed in none of the Mn–Mn pairs at 4.93 Å and all at 5.87 Å", "energy_meV_per_magnetic_atom": -30}, {"order": "spins opposed in all of the Mn–Mn pairs at 4.93 Å and half at 5.87 Å", "energy_meV_per_magnetic_atom": -25}, {"order": "spins opposed in none of the Mn–Mn pairs at 4.93 Å and half at 5.87 Å", "energy_meV_per_magnetic_atom": -17.0}, {"order": "parallel spins", "energy_meV_per_magnetic_atom": 0}]}, "structure": {"cell": {"a": 5.866, "c": 4.931}, "sites": [["Rb", "1a", 0, 0, 0], ["Mn", "1d", 0.5, 0.5, 0.5], ["I", "2e", 0, 0.5, 0.5], ["Cl", "1c", 0.5, 0.5, 0]], "relaxed_in": "r²SCAN+U+rVV10 (U = 1.7 eV on Mn)", "starting_structure": "a calculated one from the Alexandria database"}, "ground_state": {"method": "r²SCAN+U+rVV10", "program": "dft", "energy_above_hull_meV_per_atom": 39}, "notes_on_the_results": {"notes": ["By their coarse meshes of k-points, the list's energies can be several meV off.", "Spins are opposed in all of the Mn–Mn pairs at 4.93 Å and in all at 5.87 Å. The spins form alternating (111) layers, 3.2 Å apart. The pairs that I or Cl bridges at over 140° are Mn–Cl–Mn at 4.93 Å (180°), all opposed; and Mn–I–Mn at 5.87 Å (180°), all opposed.", "This is the lowest state found from six collinear starts. The list's distances and energies, per Mn, are from rougher runs with fewer k-points, on the structure relaxed from parallel spins. With the full k-points, and relaxed only where that promised a gain, this state lies 33 meV per Mn below parallel spins. Relaxing this order promised next to no gain, so its structure is the one to which the parallel start relaxed. The list leaves out further states, from −12.6 up."]}}